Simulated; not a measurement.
{"formula": "C20H12CuN2O4", "space_group": "C2/c", "property": "relaxed structure and formation energy", "method": {"name": "r²SCAN+rVV10", "program": "dft", "known_error": "On molecular and organic crystals with hydrogen in our tests, none with a Hubbard U, it put 14 formation energies 0.1 eV per atom below their measured enthalpies, and made volumes 5% too small, on average. Its competing phases and elements may have used any of our builds. Put on one zero, their energies agreed within 0.13 meV per atom in nine of ten, but about one magnetic run in fifty ended in another state."}, "notes": ["The hull is built from a list of measured and predicted phases of these elements, in the same method. Most of those were relaxed by a learned potential and then loosely by DFT, which in a few left the potential's cell as it was.", "In our tests the cohesive energies of 22 transition metals missed by 0.4 eV per atom on average, and a compound carries its elements' errors in proportion.", "The formation energy leaves out zero-point energy, which matters with so much hydrogen.", "An organic compound can lie far above the hull and still keep, since its bonds change only over high barriers.", "The groups are judged by their atoms' distances, and leave out bonds to metals.", "A label such as H1 counts that element's sites, in the structure's order.", "The formation energy is relative to N₂ molecules, H₂ molecules, fcc Cu, graphite and O₂ molecules.", "Our list of phases has no other structure of this formula, so none was compared.", "r²SCAN binds monovalent Cu in oxides too weakly against divalent Cu and the metal, by about 0.1 eV for each Cu atom in our test against measurement. So it makes Cu₂O unstable against CuO and Cu, though the real one is stable.", "Without a U, the gap in r²SCAN+rVV10 of a compound with moments on an open d shell can be several times too narrow.", "r²SCAN+rVV10 can choose the wrong magnetic order, or give one to a crystal that really has none."], "caution": "Some of these results are doubtful; see the notes after them.", "structure": {"cell": {"a": 13.092, "b": 11.524, "c": 12.188, "beta": 111.05}, "sites": [["N", "8f", 0.0955, 0.2374, 0.2201], ["H", "8f", 0.0136, 0.3376, 0.6622], ["H", "8f", 0.0208, 0.3564, 0.4651], ["H", "8f", 0.1076, 0.1879, 0.7978], ["H", "8f", 0.157, 0.1935, 0.3954], ["H", "8f", 0.2249, 0.0646, 0.9586], ["H", "8f", 0.206, 0.4442, 0.6253], ["Cu", "4e", 0, 0.3568, 0.25], ["C", "8f", 0.0321, 0.2921, 0.0175], ["C", "8f", 0.0359, 0.2802, 0.907], ["C", "8f", 0.0991, 0.2222, 0.1105], ["C", "8f", 0.1049, 0.1967, 0.8853], ["C", "8f", 0.1621, 0.1775, 0.3098], ["C", "8f", 0.1706, 0.1274, 0.9741], ["C", "8f", 0.1707, 0.1386, 0.0896], ["C", "8f", 0.175, 0.4892, 0.3203], ["C", "8f", 0.2382, 0.0985, 0.2975], ["C", "8f", 0.2423, 0.0766, 0.188], ["O", "8f", 0.0928, 0.4774, 0.2242], ["O", "8f", 0.1881, 0.4336, 0.4114]], "relaxed_in": "r²SCAN+rVV10", "before_relaxation": {"source": "a measured one from the Crystallography Open Database", "space_group": "C2/c", "cell": {"a": 13.61, "b": 10.895, "c": 13.23, "beta": 117.39}, "sites": [["N", "8f", 0.0843, 0.2032, 0.2136], ["H", "8f", 0.0335, 0.3305, 0.6384], ["H", "8f", 0.0403, 0.3229, 0.4684], ["H", "8f", 0.0915, 0.2077, 0.833], ["H", "8f", 0.155, 0.1388, 0.3676], ["H", "8f", 0.2059, 0.0765, 0.97], ["H", "8f", 0.2183, 0.4873, 0.6515], ["Cu", "4e", 0, 0.3311, 0.25], ["C", "8f", 0.0106, 0.2748, 0.0209], ["C", "8f", 0.0139, 0.2787, 0.9193], ["C", "8f", 0.0838, 0.1986, 0.1096], ["C", "8f", 0.0892, 0.204, 0.9021], ["C", "8f", 0.1556, 0.1354, 0.2976], ["C", "8f", 0.1584, 0.1267, 0.9842], ["C", "8f", 0.159, 0.1215, 0.0917], ["C", "8f", 0.1805, 0.4653, 0.3238], ["C", "8f", 0.2322, 0.0582, 0.2864], ["C", "8f", 0.2345, 0.0497, 0.1843], ["O", "8f", 0.0917, 0.4555, 0.2307], ["O", "8f", 0.1994, 0.4105, 0.412]]}}, "values": {"formation_energy_eV_per_atom": -0.162, "energy_above_hull_meV_per_atom": 228, "cohesive_energy_eV_per_atom": 5.48, "band_gap_eV": 1.72, "gap_is_direct": false, "least_direct_gap_eV": 2.02, "density_g_per_cm3": 1.58, "volume_Å3_per_atom": 11.0, "magnetic_order": "ferromagnetic", "kind_of_order_is_decided_in_this_method": false, "net_moment_μB_per_formula_unit": 1.0, "covalent_groups_of_non_metals_per_formula_unit": {"C10H6NO2": 2}, "dimensions_of_bonding": 2, "is_polar": false, "nearest_neighbours_Å": {"H–C": 1.08, "C–O": 1.24, "N–C": 1.32, "C–C": 1.37, "Cu–O": 1.94}, "neighbours": {"N": "2 C at 1.32 and 1.37 Å (120° apart) and 1 Cu at 1.98 Å", "H1, H2, H3, H4, H5 and H6": "1 C at 1.08 to 1.09 Å", "Cu": "4 O (2 at 1.94 and 2 at 2.69 Å) and 2 N at 1.98 Å [CuO₂N₂ square]", "C1, C2, C4, C6 and C9": "1 H at 1.08 to 1.09 Å and 2 C at 1.37 to 1.41 Å (C–C–C 120 to 121°)", "C3": "1 N at 1.37 Å and 2 C at 1.41 and 1.43 Å", "C5": "1 H at 1.08 Å, 1 N at 1.32 Å and 1 C at 1.40 Å (N–C–C 122°)", "C7 and C10": "3 C at 1.38 to 1.51 Å", "C8": "2 O at 1.24 and 1.28 Å (124° apart) and 1 C at 1.51 Å", "O1": "1 C at 1.28 Å and 1 Cu at 1.94 Å (C–O–Cu 107°)", "O2": "1 C at 1.24 Å and 1 Cu at 2.69 Å (C–O–Cu 74°)"}, "shortest_distances_of_other_pairs_Å": {"Cu–C": 2.63}, "lowest_mixture_of_other_formulas": [{"formula": "C", "share_of_atoms": 0.5}, {"formula": "(NH4)2CO3·H2O", "space_group": "Pnma", "share_of_atoms": 0.218, "formation_energy_eV_per_atom": -0.855, "structure_is_from": "OQMD"}, {"formula": "NH3·H2O", "space_group": "Pbca", "share_of_atoms": 0.179, "formation_energy_eV_per_atom": -0.675}, {"formula": "H2O", "space_group": "R-3", "share_of_atoms": 0.077, "formation_energy_eV_per_atom": -1.067, "structure_is_from": "the Materials Project"}, {"formula": "Cu", "share_of_atoms": 0.026}], "energy_above_that_mixture_meV_per_atom": 228}, "measured": ["Measured at an unlisted temperature: a = 13.610 Å, b = 10.895 Å, c = 13.230 Å and β = 117.39° (Inorganic Chemistry, 2005; COD 4310186). The relaxed volume is 1.5% smaller. In the measured cell, the relaxed fractional coordinates put the farthest atom 0.69 Å from its measured place."], "notes_on_the_results": {"notes": ["DFT reaches this structure both by itself and after a learned potential has taken the relaxation's first steps. No distortion of lower symmetry was looked for, except any that an order of spins or orbitals brings, so the crystal may be unstable against one.", "The lowest orders that were compared lie within 1 meV per magnetic atom of each other, so in this method the crystal would order only below about 10 K, if at all, unless other pairs of spins couple more strongly.", "The crystal's relaxation moved far from the starting structure.", "Its cell's c ends 8% shorter than in the measured structure from which it began. The calculation leaves out thermal and zero-point expansion.", "The strongest bonds, judged by their lengths, form layers, and the shortest contact between those is H–H at 2.11 Å. Between atoms other than H it is C–O at 3.35 Å.", "The magnetic order is undecided, since the lowest states are too close to rank with confidence.", "The band gap runs from the top of the valence bands at the zone-boundary point k = (1, 0, 0) in the majority spin to the bottom of the conduction bands at Γ in the other. The least direct gap within one spin lies at Γ. Here k is in the reciprocal axes of the conventional cell."]}, "run_times": {"relaxation_and_ground_state": ["The learned potential PET-MAD, first guess at the structure, which DFT may not use (78 atoms): 66 s on 4 vCPUs (AMD EPYC).", "r²SCAN+rVV10 single point, 22 runs: from 8 s (78 atoms, 9 k-points, light settings) to 62 s (156 atoms, 20 k-points, spin-polarised, light settings) on 16 vCPUs (AMD EPYC), summing to 9.9 min.", "r²SCAN+rVV10 relaxation, 8 runs (78 atoms, spin-polarised): from 17 s (9 k-points, 2 steps) to 2.0 min (15 k-points, 17 steps) on 16 vCPUs (AMD EPYC), summing to 8.0 min.", "r²SCAN+rVV10 single point with band energies, 2 runs (78 atoms, 48 k-points, spin-polarised): 62 s (bands at 31 k-points) and 80 s (bands at 41 k-points) on 16 vCPUs (AMD EPYC).", "Together these used 5.5 vCPU-hours."]}}